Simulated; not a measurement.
{"formula": "Mn3Pt7", "space_group": "C2/m", "property": "altermagnetism and spin splitting", "method": {"name": "r²SCAN", "program": "dft", "known_error": "Its classing of a given order agreed with a second analysis for all 137 antiferromagnets in our tests, so it is as sure as the calculated order and structure."}, "notes": ["The values leave out spin–orbit coupling.", "The remaining notes are on the crystal's structure and ground state.", "r²SCAN can give a metal moments that are too large, or that the real one lacks, and can choose the wrong order."], "values": {"is_altermagnet": false, "largest_spin_moment_within_a_sphere_μB": 4.11}, "structure": {"cell": {"a": 14.162, "b": 3.913, "c": 5.518, "beta": 102.01}, "sites": [["Mn", "2a", 0, 0, 0], ["Mn", "4i", 0.1982, 0, 0.6058], ["Pt", "2c", 0, 0, 0.5], ["Pt", "4i", 0.2011, 0, 0.1067], ["Pt", "4i", 0.3967, 0, 0.695], ["Pt", "4i", 0.4007, 0, 0.1978]], "relaxed_in": "r²SCAN", "starting_structure": "a calculated one from the Alexandria database"}, "ground_state": {"method": "r²SCAN", "program": "dft", "energy_above_hull_meV_per_atom": 21, "magnetic_order": "antiferromagnetic"}, "notes_on_the_results": {"notes": ["In the calculated order, spins are opposed in all of the Mn2–Mn2 pairs at 2.84 Å and in half of the Mn1–Mn2 pairs at 3.89 Å. An element's sites are numbered as they come in the structure. The real crystal's pattern can be another.", "It isn't an altermagnet, since a translation takes one spin's atoms to the other's, which makes the two spins' bands the same at every k-point. None of the orders that were searched is one."]}}